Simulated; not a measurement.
{"formula": "TaNb2W", "space_group": "F-43m", "property": "relaxed structure and formation energy", "method": {"name": "r²SCAN", "program": "dft", "known_error": "On alloys and other crystals with few anions or none in our tests, it missed measured formation enthalpies by 0.05 eV per atom and volumes by 1.5% on average. Its competing phases and elements may have used any of our builds. Put on one zero, their energies agreed within 0.13 meV per atom in nine of ten, but about one magnetic run in fifty ended in another state."}, "notes": ["A learned potential took the relaxation's first steps, and DFT finished it. No distortion of lower symmetry was looked for, except any that an order of spins or orbitals brings, so the crystal may be unstable against one.", "The values with spin–orbit coupling rest on a further run, with no atom moved. All the others leave it out.", "The hull is built from a list of measured and predicted phases of these elements, in the same method. Most of those were relaxed by a learned potential and then loosely by DFT, which in a few left the potential's cell as it was.", "In our tests the cohesive energies of 22 transition metals missed by 0.4 eV per atom on average, and a compound carries its elements' errors in proportion.", "The states at the Fermi level are averaged over about 0.1 eV.", "A label such as Nb1 counts that element's sites, in the structure's order.", "The formation energy is relative to bcc Ta, bcc Nb and bcc W.", "Our list of phases has no other structure of this formula, so none was compared."], "structure": {"cell": {"a": 6.523}, "sites": [["Ta", "4a", 0, 0, 0], ["Nb", "4b", 0.5, 0.5, 0.5], ["Nb", "4c", 0.25, 0.25, 0.25], ["W", "4d", 0.75, 0.75, 0.75]], "relaxed_in": "r²SCAN", "before_relaxation": {"source": "a calculated one from the Open Quantum Materials Database", "space_group": "F-43m", "cell": {"a": 6.55}, "sites": [["Ta", "4a", 0, 0, 0], ["Nb", "4b", 0.5, 0.5, 0.5], ["Nb", "4c", 0.25, 0.25, 0.25], ["W", "4d", 0.75, 0.75, 0.75]]}}, "values": {"formation_energy_eV_per_atom": -0.034, "energy_above_hull_meV_per_atom": 20, "cohesive_energy_eV_per_atom": 7.23, "band_gap_eV": 0.0, "states_at_fermi_level_per_eV_per_atom": 1.03, "unenhanced_sommerfeld_coefficient_mJ_per_K2_per_mol_of_atoms": 2.43, "density_g_per_cm3": 13.17, "volume_Å3_per_atom": 17.35, "magnetic_order": "none", "formation_energy_with_spin_orbit_eV_per_atom": -0.028, "band_gap_with_spin_orbit_eV": 0.0, "states_at_fermi_level_with_spin_orbit_per_eV_per_atom": 1.05, "dimensions_of_bonding": 3, "is_polar": false, "nearest_neighbours_Å": {"Nb–Nb": 2.82, "Ta–Nb": 2.82, "Ta–W": 2.82}, "neighbours": {"Ta": "10 Nb (4 at 2.82 and 6 at 3.26 Å) and 4 W at 2.82 Å", "Nb1": "4 Nb at 2.82 Å, 4 W at 2.82 Å and 6 Ta at 3.26 Å", "Nb2": "4 Nb at 2.82 Å, 4 Ta at 2.82 Å and 6 W at 3.26 Å", "W": "4 Ta at 2.82 Å and 10 Nb (4 at 2.82 and 6 at 3.26 Å)"}, "lowest_mixture_of_other_formulas": [{"formula": "TaW", "space_group": "Imma", "share_of_atoms": 0.5, "formation_energy_eV_per_atom": -0.107, "structure_is_from": "OQMD"}, {"formula": "Nb", "share_of_atoms": 0.5}], "energy_above_that_mixture_meV_per_atom": 20}, "notes_on_the_results": {"notes": ["The relaxed crystal is itself among the listed phases, one from OQMD.", "No lower state came from starting with parallel or opposed spins."]}, "run_times": {"relaxation_and_ground_state": ["The learned potential PET-MAD, first guess at the structure, which DFT may not use (4 atoms): 11 s on 4 vCPUs (Intel Xeon).", "r²SCAN single point, 14 runs: from 4 s (4 atoms, 8×8×8 k-mesh, spin-polarised, light settings) to 18 s (8 atoms, 256 k-points, spin-polarised, light settings) on 4 vCPUs (AMD EPYC), summing to 1.7 min.", "r²SCAN relaxation, 2 runs (4 atoms): 7 s (8×8×8 k-mesh, 5 steps) and 13 s (15×15×15 k-mesh, 4 steps) on 4 vCPUs (AMD EPYC).", "r²SCAN single point with band energies (4 atoms, 9×9×9 k-mesh, bands at 108 k-points): 9 s on 4 vCPUs (AMD EPYC).", "r²SCAN single point with density of states (4 atoms, 2,000 k-points): 9 s on 4 vCPUs (AMD EPYC).", "r²SCAN+SOC single point with density of states (4 atoms, 2,000 k-points): 10 s on 16 vCPUs (AMD EPYC).", "Together these used 13 vCPU-minutes."]}}